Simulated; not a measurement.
{"formula": "La4Ni3Bi8", "space_group": "P-4m2", "property": "relaxed structure and formation energy", "method": {"name": "r²SCAN+rVV10", "program": "our DFT code"}, "notes": ["A learned potential took the relaxation's first steps, and DFT finished it. No distortion of lower symmetry was looked for, except any that an order of spins or orbitals brings, so the crystal may be unstable against one.", "The hull is built from a list of measured and predicted phases of these elements, in the same method. Most of those were relaxed by a learned potential and then loosely by DFT, which in a few left the potential's cell as it was.", "In our tests the cohesive energies of 22 transition metals missed by 0.4 eV per atom on average, and a compound carries its elements' errors in proportion.", "Without spin–orbit coupling, which lowers free atoms of Tl, Pb, Bi and Po, the cohesive energy is too high.", "The states at the Fermi level are averaged over about 0.1 eV.", "A label such as La1 counts that element's sites, in the structure's order.", "The formation energy is relative to double hcp La, ferromagnetic fcc Ni and rhombohedral Bi.", "Our list of phases has no other structure of this formula, so none was compared."], "values": {"formation_energy_eV_per_atom": -0.692, "energy_above_hull_meV_per_atom": 18, "cohesive_energy_eV_per_atom": 4.16, "band_gap_eV": 0.0, "states_at_fermi_level_per_eV_per_atom": 0.62, "unenhanced_sommerfeld_coefficient_mJ_per_K2_per_mol_of_atoms": 1.47, "density_g_per_cm3": 9.69, "volume_Å3_per_atom": 27.45, "magnetic_order": "none", "formation_energy_with_spin_orbit_eV_per_atom": -0.677, "band_gap_with_spin_orbit_eV": 0.0, "states_at_fermi_level_with_spin_orbit_per_eV_per_atom": 0.62, "dimensions_of_bonding": 3, "is_polar": false, "nearest_neighbours_Å": {"Ni–Bi": 2.6, "La–Ni": 3.21, "Bi–Bi": 3.22}, "neighbours": {"La1": "4 Ni at 3.25 Å and 9 Bi at 3.37 to 3.63 Å", "La2": "2 Ni at 3.21 Å and 9 Bi (4 at 3.37, 3 at 3.51 and 2 at 3.53 Å)", "Ni1 and Ni2": "4 Bi at 2.63 Å, 4 Ni at 3.22 Å and 4 La at 3.25 Å", "Ni3": "4 Bi at 2.60 Å and 4 La at 3.21 Å", "Bi1 and Bi2": "4 Bi at 3.22 Å and 4 La at 3.50 to 3.53 Å", "Bi3": "2 Ni at 2.60 Å (122° apart) and 5 La (4 at 3.37 and 1 at 3.51 Å)", "Bi4": "4 Ni at 2.63 Å and 5 La (4 at 3.37 and 1 at 3.63 Å)"}, "lowest_mixture_of_other_formulas": [{"formula": "LaBi2", "space_group": "C2/m", "share_of_atoms": 0.8, "formation_energy_eV_per_atom": -0.887, "structure_is_from": "our own calculations"}, {"formula": "Ni", "share_of_atoms": 0.2}], "energy_above_that_mixture_meV_per_atom": 18}, "structure": {"cell": {"a": 4.553, "c": 19.862}, "sites": [["La", "2g", 0, 0.5, 0.1166], ["La", "2g", 0, 0.5, 0.6138], ["Ni", "1a", 0, 0, 0], ["Ni", "1b", 0.5, 0.5, 0], ["Ni", "1c", 0.5, 0.5, 0.5], ["Bi", "2e", 0, 0, 0.2505], ["Bi", "2f", 0.5, 0.5, 0.2517], ["Bi", "2g", 0, 0.5, 0.437], ["Bi", "2g", 0, 0.5, 0.9336]], "relaxed_in": "r²SCAN+rVV10", "before_relaxation": {"source": "a calculated one from the Alexandria database", "space_group": "P-4m2", "cell": {"a": 4.621, "c": 19.736}, "sites": [["La", "2g", 0, 0.5, 0.1159], ["La", "2g", 0, 0.5, 0.613], ["Ni", "1a", 0, 0, 0], ["Ni", "1b", 0.5, 0.5, 0], ["Ni", "1c", 0.5, 0.5, 0.5], ["Bi", "2e", 0, 0, 0.2512], ["Bi", "2f", 0.5, 0.5, 0.2515], ["Bi", "2g", 0, 0.5, 0.4344], ["Bi", "2g", 0, 0.5, 0.9304]]}}, "notes_on_the_results": {"notes": ["The values with spin–orbit coupling rest on a further run, with no atom moved. All the others leave it out. In our tests on six compounds, our DFT code and VASP differed by 0.01 eV per atom on average in the coupling's effect on the formation energy. The coupling's change in the states at the Fermi level is only rough, above all near a band's edge, since its tetrahedra aren't corrected for the bands' curvature.", "The relaxed crystal is itself among the listed phases, one built by analogy with a form of Ce₄Ni₃Bi₈.", "No lower state came from starting with parallel or opposed spins."], "on_the_method": {"known_error": "On compounds with a large volume per atom in our tests, it missed measured formation enthalpies by 0.06 eV per atom and volumes by 1.7% on average. Its competing phases and elements may have used any of our builds. Put on one zero, their energies agreed within 0.13 meV per atom in nine of ten, but about one magnetic run in fifty ended in another state."}}, "run_times": {"relaxation_and_ground_state": ["The learned potential PET-OMat, first guess at the structure, which DFT may not use (15 atoms): 7 s on 4 vCPUs (Intel Xeon).", "Our DFT code, r²SCAN+rVV10 single point, 4 runs (15 atoms): from 23 s (100 k-points, light settings) to 35 s (32 k-points, spin-polarised) on 4 vCPUs (AMD EPYC), summing to 1.8 min.", "Our DFT code, r²SCAN+rVV10 single point, 9 runs: from 16 s (15 atoms, 98 k-points, spin-polarised, light settings) to 40 s (30 atoms, 64 k-points, spin-polarised, light settings) on 16 vCPUs, summing to 3.3 min.", "Our DFT code, r²SCAN+rVV10 relaxation, 2 runs (15 atoms, 5 steps): 18 s (98 k-points) and 38 s (256 k-points) on 16 vCPUs (AMD EPYC).", "Our DFT code, r²SCAN+rVV10 single point with band energies (15 atoms, 128 k-points, bands at 70 k-points): 27 s on 16 vCPUs (AMD EPYC).", "Our DFT code, r²SCAN+rVV10 single point with density of states (15 atoms, 50 k-points, 400-point k-mesh for the density of states): 15 s on 16 vCPUs (AMD EPYC).", "Our DFT code, r²SCAN+rVV10+SOC single point with density of states (15 atoms, 50 k-points, 400-point k-mesh for the density of states): 64 s on 16 vCPUs (AMD EPYC).", "Together these used 1.7 vCPU-hours."]}}